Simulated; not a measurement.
{"formula": "SrSnV2O8", "space_group": "C2/c", "property": "large polarons", "method": {"name": "r²SCAN, by Fröhlich's model and Feynman's solution of it, from the band masses, the Born charges and the vibrations at Γ", "program": "dft", "known_error": "In our tests on six simple semiconductors and halides, the electrons' coupling lay within 20% of the value that follows from measurements in five (listed by Devreese, arXiv:cond-mat/0004497) and was half of it in CuCl (whose measured phonon we took from memory), and holes, edges of d or f bands and compounds of Pb, Bi or Po weren't tested."}, "notes": ["Spin–orbit coupling is left out. Where an edge is made of the levels of Sn, other than s levels, it can change that carrier's mass severalfold, and the other values change with the mass.", "Masses are in electron masses, at the polar phonons' energy from each band edge, and α is the Fröhlich coupling. The model leaves out short-range forces, which can trap a carrier whatever its α.", "Here k is in the reciprocal vectors of the cell that is given.", "The remaining notes are on the crystal's structure and ground state.", "In our tests on thirteen oxides of pentavalent V, the gap in r²SCAN was from 13% narrower than the measured one to 30% wider, and more often wider."], "values": {"electron_frohlich_coupling": 5.25, "electron_polaron_binding_meV": 312, "electron_polaron_mass_m_e": null, "hole_frohlich_coupling": 6.11, "hole_polaron_binding_meV": null, "hole_polaron_mass_m_e": null, "mean_longitudinal_polar_phonon_meV": 55}, "structure": {"cell": {"a": 16.718, "b": 5.669, "c": 8.583, "beta": 118.91}, "sites": [["Sr", "4e", 0, 0.6724, 0.25], ["Sn", "4c", 0.25, 0.25, 0], ["V", "8f", 0.1404, 0.2327, 0.2611], ["O", "8f", 0.0396, 0.2804, 0.087], ["O", "8f", 0.1375, 0.0408, 0.8557], ["O", "8f", 0.1589, 0.4722, 0.4033], ["O", "8f", 0.2254, 0.2254, 0.2083]], "relaxed_in": "r²SCAN", "starting_structure": "a guess, made by putting other elements into another crystal's structure, and relaxing or resizing it with learned potentials"}, "ground_state": {"method": "r²SCAN", "program": "dft", "energy_above_hull_meV_per_atom": 0, "magnetic_order": "none"}, "notes_on_the_results": {"notes": ["ε∞ is 3.47 and ε₀ is 8.74, and 1/ε∞ − 1/ε₀, as a mean over directions, is 0.173. The longitudinal polar modes that screen most lie between 19 and 122 meV. One mean stands for them only roughly.", "Electrons, at a point near k = (0.87, 0.37, 0.04): the conductivity mass is 3.4, and α uses ⟨√m⟩² = 3.3. Summed over the polar modes, α is 5.25, and with a mean phonon of 55 meV the length √(ħ/2mω) is 4.6 Å. The polaron is bound by 312 meV, and its mass is 20. With the band's anisotropy, the coupling adds to the polaron's mass, to first order, as α = 6.24 would in a round band. By direction and band, the masses run from about 1.7 to 14 or more, so one mass stands for them only roughly. The polaron's mass counts as no value, since at so strong a coupling it rises steeply with any error in α, and the carrier may trap itself.", "Holes, at the zone-boundary point k = (1, 0, 0): the conductivity mass is 3.7, and α uses ⟨√m⟩² = 4.4. Summed over the polar modes, α is 6.11, and with a mean phonon of 54 meV the length √(ħ/2mω) is 4.0 Å. The polaron is bound by 373 meV, and its mass is 49. With the band's anisotropy, the coupling adds to the polaron's mass, to first order, as α = 8.54 would in a round band. By direction and band, the masses run from about 1.3 to 18 or more, so one mass stands for them only roughly. The polaron's binding and mass count as no value, since so strongly coupled a carrier may well trap itself and hop, which a large polaron's model doesn't describe. Many carriers would lie further from the edge than the band was followed, so the conductivity mass and the polaron's mass are rough.", "Each band within 0.12 eV of an edge is calculated out to 0.4 Å⁻¹ from it, and interpolated smoothly between the calculated directions. The conductivity mass is from the carriers' mean squared speed in those bands, by Boltzmann's weights. Their kT is set to two fifths of the phonons' energy, so that a parabolic band's current would be carried at that energy.", "For the coupling and the range of masses, a band is taken as a parabola in each direction, which understates α and the polaron's mass where it flattens further out. Where it doesn't reach the phonons' energy, the parabola is fitted where it comes nearest to that, and is rough. In the coupling, a split-off band counts by its Boltzmann factor at 300 K, or is left out if it's over 0.04 eV away and flat in some direction. A polaron's mass is the conductivity mass times the factor that Feynman's whole solution gives for the ellipsoid that best fits its band."]}, "run_times": {"this_property": ["r²SCAN DFPT Γ-point phonons, permittivity and Born charges with their ground state (24 atoms, 24 k-points, further k-points of its own for the field's response): 54 s on 16 vCPUs (Intel Xeon).", "r²SCAN single point with band energies, 2 runs (24 atoms, 24 k-points): 19 s (bands at 105 k-points) and 34 s (bands at 393 k-points) on 16 vCPUs (Intel Xeon).", "r²SCAN single point with band energies (24 atoms, 24 k-points, bands at 1 k-point): 18 s on 4 vCPUs (Intel Xeon).", "Together these used 30 vCPU-minutes."]}}